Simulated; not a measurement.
{"formula": "Cu9SbAs2S12", "space_group": "I-42m", "property": "electronic permittivity and Born charges", "method": {"name": "HSE06 perturbation theory, with the ions held, on the structure from r²SCAN", "program": "dft", "known_error": "In our tests of HSE06 on 19 crystals without moments, the electronic permittivity was typically 2% from the measured one, and at worst 35% too low."}, "notes": ["HSE06, or a U, can also open a gap in a crystal that is really a metal, and an insulator's response then doesn't apply to it.", "The structure's stability wasn't tested in HSE06.", "The remaining notes are on the crystal's structure and ground state.", "The ground state's two gaps alone don't show whether spin–orbit coupling has inverted the bands.", "r²SCAN puts Cu's and Ag's filled d levels too high, so such a compound's gap is typically 0.6 to 1.1 eV too narrow, and can close."], "caution": "Some of these results are doubtful; see the notes after them.", "structure": {"cell": {"a": 5.295, "c": 31.734}, "sites": [["Cu", "2a", 0, 0, 0], ["Cu", "4d", 0, 0.5, 0.25], ["Cu", "4e", 0, 0, 0.3316], ["Cu", "8h", 0, 0.5, 0.0864], ["Sb", "2b", 0, 0, 0.5], ["As", "4e", 0, 0, 0.1679], ["S", "8i", 0.2394, 0.2394, 0.0452], ["S", "8i", 0.2461, 0.2461, 0.2094], ["S", "8i", 0.2514, 0.2514, 0.3732]], "relaxed_in": "r²SCAN", "starting_structure": "a calculated one from the Materials Project"}, "values": {"electronic_permittivity": null, "refractive_index": null, "principal_refractive_indices": null, "birefringence": null, "reflectance_below_the_gap": null, "electronic_polarisability_Å3_per_formula_unit": null, "electronic_permittivity_tensor": null, "born_charges_e": null}, "ground_state": {"method": "r²SCAN", "program": "dft", "energy_above_hull_meV_per_atom": 22, "magnetic_order": "none"}, "notes_on_the_results": {"notes": ["The numbers that follow are only as calculated, and are too unsure to count as results. The response to a field didn't converge with the k-points of our usual mesh, and no finer one was run.", "Electronic permittivity ε∞, with the ions held: 9.16 in the plane of a and b and 9.68 along c, with a mean of 9.33. Well below the gap and above the vibrations, the mean gives a refractive index of 3.055, and the birefringence is 0.084, with the higher index for a field along c.", "Born charges in e, as means over directions, with their range over an element's sites: Cu +0.76 to +0.82, Sb +2.96, As +2.61, S −1.34 to −1.22.", "The crystal has no gap in r²SCAN, and a separate run found one of 0.63 eV in HSE06. Band gap in HSE06, with spin–orbit coupling: 0.62 eV, against 0.63 eV without it.", "Where the gap without exact exchange is narrow or closed, as it is here, HSE06's electronic permittivity can be far off."]}, "run_times": {"this_property": ["HSE06 single point (24 atoms, 25 k-points): 54 s on 16 vCPUs (AMD EPYC).", "HSE06 DFPT permittivity and Born charges with their ground state (24 atoms, 25 k-points): 33 min on 32 vCPUs (AMD EPYC).", "Together these used 18 vCPU-hours."]}}